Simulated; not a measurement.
{"material": "amorphous Sr₀.₈Si₀.₂O₁.₂ on Si", "family": "amorphous insulators on silicon, germanium and other cubic channels", "design": {"channel": "Si", "host": "Sr", "guest": "Si", "share": 0.2, "nitrogen": 0}, "what": "one periodic stack of amorphous Sr₀.₈Si₀.₂O₁.₂ and Si(001), with two interfaces", "formula": "Sr40O76Si98", "method": "A stack is periodic, with two abrupt interfaces on Si(001), and has no native oxide, interlayer, hydrogen or fixed charge. The insulator has just enough extra anions to take the electrons of the faces' cut bonds. The insulator was melted and quenched between the faces by the learned potential PET-MAD, with every mass set to 25 u, under restraints that keep the channel whole, its back bonds free of anions, the anions apart and the film unpolarised. Then r²SCAN relaxed it for up to about eight steps at one k-point, with the channel's inner planes held, and lined up the two sides by the potentials at their atoms. The insulator's edges are medians over 6 cells of the glass alone, which PET-MAD quenched and r²SCAN relaxed. They are from PBE0 with 1/ε∞ of exact exchange, in one snapshot of PET-MAD's zero-point and 300 K vibrations. The channel's edges are HSE06's at r²SCAN's lattice, with the valence edge raised as spin–orbit coupling raises r²SCAN's. The code is our DFT code, but for the channel's lattice and spin–orbit shift and the glass's ε∞, which are VASP's.", "check_against_measurements": {"summary": "This method failed its check, against internal photoemission from one group on 12 channels and photoemission from seven groups on silicon. Between channels, a change in the insulator's conduction edge over the channel's valence edge was 0.68 eV off (root mean square), where 0.5 was allowed and predicting no change gives 0.70. A change of insulator was 0.69 eV off for electrons, against 0.64, and 0.87 for holes, against 0.92. Without silica, both were about twice as far off as predicting no change. Against internal photoemission, the conduction edges of insulators other than silica lay 0.5 eV too low on silicon, on average, and 0.5 eV too high on germanium. Barriers for holes were 0.7 eV too high on average, and Al₂O₃'s and HfO₂'s on silicon 0.9 to 2.3 eV too high. Nine of the alloy channels weren't compared, SiGe among them. The channel's gap, which the barrier for electrons subtracts, is unchecked, as are the density, the permittivity and the bonds.", "properties": {}}, "caveats": ["The potential feels no long-range field, and it sets where the ions near the interface end up, and so the interface's dipole. Melting eight pairs again in r²SCAN moved their mean barriers by up to 0.7 eV, and the standard errors leave that out.", "A stack has a gap if r²SCAN gives it over 0.3 eV at its one k-point. The others are averaged in, and the mean is unsound if they are the majority.", "By our own rule, a cell is partly crystallised if its cations' strongest Bragg peak is over half a perfect crystal's. Glassy ones have 0.15 to 0.4 of it, and some lie between.", "The hybrid's gaps of these glasses can miss those of real films by about 2 eV either way. Silica's is 9.9 eV against a measured 8.9 (Afanas'ev and Stesmans, 2000)."], "this_stack": {"electron_barrier_ev": 0.529, "hole_barrier_ev": 3.443, "r2scan_gap_at_one_k_point_ev": 0.78}, "mean_of_all_stacks": {"electron_barrier_ev": 1.346, "hole_barrier_ev": 2.625, "percent_with_a_gap": 90.0}, "partly_crystallised": false, "strongest_bragg_peak_of_the_cations": 0.175, "mean_atom_of_the_channel_faces": {"bonds_to_insulator_anions": 2.062, "bonds_to_insulator_cations": 0.0, "bonds_along_the_face": 0.0, "share_with_under_four_bonds": 0.0}, "largest_force_left_ev_angstrom": 0.322, "quench_ps": 14.1, "structure_from_learned_potential": {"lattice_angstrom": [[10.88, 0.0, 0.0], [0.0, 10.88, 0.0], [0.0, 0.0, 33.751]], "sites_fractional": [["Si", 0.0227, 0.0094, 0.4028], ["Si", 0.2315, 0.2266, 0.4014], ["Si", 0.9836, 0.4859, 0.4039], ["Si", 0.2845, 0.7643, 0.4044], ["Si", 0.4936, 0.9754, 0.4048], ["Si", 0.7772, 0.2722, 0.4071], ["Si", 0.5252, 0.5186, 0.4003], ["Si", 0.7331, 0.7293, 0.4041], ["Si", 0.1254, 0.3757, 0.3633], ["Si", 0.3823, 0.1209, 0.3646], ["Si", 0.1339, 0.8683, 0.3645], ["Si", 0.3814, 0.6247, 0.3612], ["Si", 0.6355, 0.3738, 0.3633], ["Si", 0.8766, 0.1233, 0.3653], ["Si", 0.6305, 0.8724, 0.3625], ["Si", 0.875, 0.6231, 0.3634], ["Si", 0.9994, 0.2495, 0.323], ["Si", 0.2522, 0.9996, 0.3231], ["Si", 0.0016, 0.7498, 0.3238], ["Si", 0.2504, 0.5004, 0.3228], ["Si", 0.503, 0.2507, 0.3238], ["Si", 0.7517, 0.0022, 0.3233], ["Si", 0.5026, 0.7523, 0.3214], ["Si", 0.7524, 0.501, 0.3218], ["Si", 0.125, 0.125, 0.2821], ["Si", 0.375, 0.375, 0.2821], ["Si", 0.125, 0.625, 0.2821], ["Si", 0.375, 0.875, 0.2821], ["Si", 0.625, 0.125, 0.2821], ["Si", 0.875, 0.375, 0.2821], ["Si", 0.625, 0.625, 0.2821], ["Si", 0.875, 0.875, 0.2821], ["Si", 0.0, 0.0, 0.2418], ["Si", 0.25, 0.25, 0.2418], ["Si", 0.0, 0.5, 0.2418], ["Si", 0.25, 0.75, 0.2418], ["Si", 0.5, 0.0, 0.2418], ["Si", 0.75, 0.25, 0.2418], ["Si", 0.5, 0.5, 0.2418], ["Si", 0.75, 0.75, 0.2418], ["Si", 0.125, 0.375, 0.2015], ["Si", 0.375, 0.125, 0.2015], ["Si", 0.125, 0.875, 0.2015], ["Si", 0.375, 0.625, 0.2015], ["Si", 0.625, 0.375, 0.2015], ["Si", 0.875, 0.125, 0.2015], ["Si", 0.625, 0.875, 0.2015], ["Si", 0.875, 0.625, 0.2015], ["Si", 0.0, 0.25, 0.1612], ["Si", 0.25, 0.0, 0.1612], ["Si", 0.0, 0.75, 0.1612], ["Si", 0.25, 0.5, 0.1612], ["Si", 0.5, 0.25, 0.1612], ["Si", 0.75, 0.0, 0.1612], ["Si", 0.5, 0.75, 0.1612], ["Si", 0.75, 0.5, 0.1612], ["Si", 0.125, 0.125, 0.1209], ["Si", 0.375, 0.375, 0.1209], ["Si", 0.125, 0.625, 0.1209], ["Si", 0.375, 0.875, 0.1209], ["Si", 0.625, 0.125, 0.1209], ["Si", 0.875, 0.375, 0.1209], ["Si", 0.625, 0.625, 0.1209], ["Si", 0.875, 0.875, 0.1209], ["Si", 0.0025, 0.999, 0.0789], ["Si", 0.2496, 0.2531, 0.079], ["Si", 0.0041, 0.4984, 0.0789], ["Si", 0.2556, 0.745, 0.0799], ["Si", 0.5043, 0.9987, 0.0809], ["Si", 0.7526, 0.2488, 0.081], ["Si", 0.4972, 0.5047, 0.0786], ["Si", 0.7464, 0.7561, 0.0793], ["Si", 0.1269, 0.3724, 0.0349], ["Si", 0.3876, 0.1339, 0.042], ["Si", 0.1385, 0.8749, 0.0399], ["Si", 0.3761, 0.628, 0.0335], ["Si", 0.6287, 0.3775, 0.0414], ["Si", 0.8788, 0.1291, 0.0387], ["Si", 0.6141, 0.8724, 0.0375], ["Si", 0.8804, 0.6336, 0.0403], ["Si", 0.9761, 0.2731, 0.9937], ["Si", 0.2743, 0.0026, 0.0028], ["Si", 0.0332, 0.7325, 0.9995], ["Si", 0.2283, 0.5103, 0.9903], ["Si", 0.528, 0.2383, 0.9985], ["Si", 0.7307, 0.0218, 0.0014], ["Si", 0.4401, 0.78, 0.9815], ["Si", 0.7701, 0.4872, 0.003], ["O", 0.7923, 0.9827, 0.9591], ["Sr", 0.9604, 0.6273, 0.8119], ["Sr", 0.7002, 0.1075, 0.5747], ["O", 0.4381, 0.6171, 0.6336], ["Si", 0.2397, 0.1662, 0.7914], ["O", 0.5288, 0.7704, 0.6911], ["O", 0.4306, 0.339, 0.5945], ["Sr", 0.2051, 0.9221, 0.6465], ["O", 0.424, 0.3971, 0.5198], ["O", 0.0379, 0.5504, 0.4423], ["O", 0.3324, 0.0186, 0.7006], ["O", 0.8797, 0.033, 0.872], ["O", 0.0875, 0.4201, 0.5863], ["Si", 0.4456, 0.6583, 0.8311], ["Si", 0.5001, 0.3135, 0.552], ["Sr", 0.6685, 0.421, 0.825], ["Sr", 0.0747, 0.1734, 0.4828], ["O", 0.9504, 0.4624, 0.6917], ["Sr", 0.7009, 0.1464, 0.9135], ["Sr", 0.339, 0.1484, 0.9198], ["O", 0.0928, 0.1367, 0.7932], ["Sr", 0.0198, 0.014, 0.9358], ["O", 0.4664, 0.4562, 0.4384], ["O", 0.875, 0.3875, 0.988], ["O", 0.2677, 0.2658, 0.4462], ["O", 0.8949, 0.1234, 0.7201], ["O", 0.2145, 0.9313, 0.8937], ["Sr", 0.325, 0.8528, 0.7495], ["O", 0.0311, 0.8665, 0.5457], ["O", 0.6785, 0.8774, 0.5323], ["Si", 0.4192, 0.6674, 0.6788], ["Si", 0.8254, 0.9331, 0.8411], ["Si", 0.0468, 0.4768, 0.5431], ["O", 0.3465, 0.7113, 0.9499], ["O", 0.6219, 0.6282, 0.4164], ["O", 0.1224, 0.1236, 0.4098], ["O", 0.3925, 0.8665, 0.4154], ["O", 0.4374, 0.5508, 0.7094], ["O", 0.4008, 0.9532, 0.6112], ["Sr", 0.0559, 0.7429, 0.4818], ["Sr", 0.1447, 0.9217, 0.8299], ["Sr", 0.5456, 0.412, 0.6516], ["O", 0.6001, 0.2596, 0.7827], ["O", 0.9129, 0.5485, 0.5462], ["O", 0.5573, 0.6643, 0.8665], ["Sr", 0.8585, 0.4363, 0.6185], ["Sr", 0.6054, 0.6525, 0.7522], ["Si", 0.0393, 0.0128, 0.5561], ["Sr", 0.5439, 0.0676, 0.8151], ["O", 0.9939, 0.2367, 0.9477], ["O", 0.2021, 0.0819, 0.9704], ["O", 0.5125, 0.0713, 0.8837], ["Sr", 0.3365, 0.5609, 0.5682], ["O", 0.7115, 0.8488, 0.8606], ["O", 0.4254, 0.743, 0.5391], ["O", 0.7291, 0.6441, 0.8121], ["Sr", 0.9007, 0.4431, 0.9124], ["Sr", 0.5509, 0.7653, 0.4833], ["O", 0.4656, 0.7733, 0.801], ["O", 0.7968, 0.6339, 0.8862], ["Sr", 0.7094, 0.2393, 0.7202], ["O", 0.2461, 0.7098, 0.4466], ["O", 0.2094, 0.2048, 0.6692], ["O", 0.8599, 0.6418, 0.7362], ["O", 0.9959, 0.7937, 0.957], ["Sr", 0.7741, 0.7577, 0.9494], ["O", 0.3216, 0.6618, 0.857], ["Sr", 0.1623, 0.7073, 0.9137], ["Sr", 0.5575, 0.7779, 0.5957], ["Sr", 0.3729, 0.9684, 0.5429], ["Sr", 0.8872, 0.2027, 0.8188], ["O", 0.985, 0.971, 0.4474], ["O", 0.7698, 0.0084, 0.8031], ["O", 0.7168, 0.5376, 0.9613], ["O", 0.5611, 0.7703, 0.9532], ["O", 0.2668, 0.4657, 0.9455], ["O", 0.7471, 0.6259, 0.6171], ["Sr", 0.9416, 0.9269, 0.7513], ["Sr", 0.774, 0.992, 0.4765], ["O", 0.7071, 0.4684, 0.7115], ["Sr", 0.4918, 0.244, 0.465], ["O", 0.9786, 0.8513, 0.68], ["O", 0.4525, 0.2309, 0.6939], ["O", 0.169, 0.0724, 0.5374], ["O", 0.7829, 0.3108, 0.87], ["Sr", 0.7709, 0.7497, 0.6713], ["O", 0.385, 0.9241, 0.9789], ["O", 0.6331, 0.1329, 0.9862], ["O", 0.9178, 0.0821, 0.5361], ["O", 0.7168, 0.9279, 0.6277], ["O", 0.1521, 0.5706, 0.5262], ["O", 0.7284, 0.2312, 0.4508], ["O", 0.4858, 0.2916, 0.9555], ["O", 0.4903, 0.1666, 0.5383], ["Sr", 0.2567, 0.4864, 0.467], ["O", 0.1225, 0.7872, 0.7662], ["O", 0.7323, 0.2341, 0.6409], ["O", 0.4683, 0.5302, 0.8074], ["O", 0.6506, 0.3386, 0.5507], ["O", 0.2851, 0.7344, 0.6844], ["O", 0.5487, 0.0152, 0.4474], ["O", 0.3177, 0.04, 0.7958], ["Si", 0.3176, 0.1666, 0.6998], ["Sr", 0.8896, 0.0506, 0.6525], ["Sr", 0.4242, 0.3748, 0.7591], ["Sr", 0.497, 0.5297, 0.9468], ["Si", 0.7041, 0.6971, 0.8561], ["Sr", 0.438, 0.8618, 0.8975], ["O", 0.8801, 0.4048, 0.7652], ["Sr", 0.8439, 0.7639, 0.5687], ["Sr", 0.2478, 0.4479, 0.8676], ["O", 0.1168, 0.6141, 0.9828], ["O", 0.9332, 0.8432, 0.8251], ["Sr", 0.0446, 0.2734, 0.7235], ["O", 0.8818, 0.379, 0.4191], ["O", 0.024, 0.3644, 0.5114], ["O", 0.7722, 0.7851, 0.4464], ["Si", 0.8486, 0.494, 0.7266], ["Sr", 0.0779, 0.6735, 0.7064], ["O", 0.2866, 0.2805, 0.8178], ["Sr", 0.5311, 0.007, 0.6626], ["Sr", 0.8036, 0.4058, 0.5], ["O", 0.0556, 0.0443, 0.6035], ["O", 0.0606, 0.532, 0.8678], ["Sr", 0.213, 0.2358, 0.597], ["O", 0.2634, 0.2183, 0.7439]]}, "structure_after_r2scan": {"lattice_angstrom": [[10.88, 0.0, 0.0], [0.0, 10.88, 0.0], [0.0, 0.0, 33.751]], "sites_fractional": [["Si", 0.0194, 0.0081, 0.4014], ["Si", 0.2256, 0.226, 0.4011], ["Si", 0.9791, 0.4795, 0.4035], ["Si", 0.2768, 0.7648, 0.4045], ["Si", 0.4858, 0.974, 0.4042], ["Si", 0.7721, 0.2689, 0.406], ["Si", 0.5229, 0.518, 0.4021], ["Si", 0.7334, 0.7242, 0.4058], ["Si", 0.1227, 0.3739, 0.3628], ["Si", 0.3787, 0.1216, 0.3647], ["Si", 0.1303, 0.8674, 0.3636], ["Si", 0.3787, 0.6236, 0.3627], ["Si", 0.6316, 0.3742, 0.3638], ["Si", 0.8731, 0.1213, 0.3646], ["Si", 0.6287, 0.8697, 0.3642], ["Si", 0.8726, 0.6201, 0.3637], ["Si", 0.9974, 0.2479, 0.3225], ["Si", 0.2506, 0.9989, 0.3228], ["Si", 0.9991, 0.7473, 0.3234], ["Si", 0.2497, 0.4997, 0.3229], ["Si", 0.5014, 0.2499, 0.3237], ["Si", 0.7484, 0.9988, 0.3232], ["Si", 0.5012, 0.7503, 0.3221], ["Si", 0.7501, 0.4995, 0.3217], ["Si", 0.125, 0.125, 0.2821], ["Si", 0.375, 0.375, 0.2821], ["Si", 0.125, 0.625, 0.2821], ["Si", 0.375, 0.875, 0.2821], ["Si", 0.625, 0.125, 0.2821], ["Si", 0.875, 0.375, 0.2821], ["Si", 0.625, 0.625, 0.2821], ["Si", 0.875, 0.875, 0.2821], ["Si", 0.0, 0.0, 0.2418], ["Si", 0.25, 0.25, 0.2418], ["Si", 0.0, 0.5, 0.2418], ["Si", 0.25, 0.75, 0.2418], ["Si", 0.5, 0.0, 0.2418], ["Si", 0.75, 0.25, 0.2418], ["Si", 0.5, 0.5, 0.2418], ["Si", 0.75, 0.75, 0.2418], ["Si", 0.125, 0.375, 0.2015], ["Si", 0.375, 0.125, 0.2015], ["Si", 0.125, 0.875, 0.2015], ["Si", 0.375, 0.625, 0.2015], ["Si", 0.625, 0.375, 0.2015], ["Si", 0.875, 0.125, 0.2015], ["Si", 0.625, 0.875, 0.2015], ["Si", 0.875, 0.625, 0.2015], ["Si", 0.0, 0.25, 0.1612], ["Si", 0.25, 0.0, 0.1612], ["Si", 0.0, 0.75, 0.1612], ["Si", 0.25, 0.5, 0.1612], ["Si", 0.5, 0.25, 0.1612], ["Si", 0.75, 0.0, 0.1612], ["Si", 0.5, 0.75, 0.1612], ["Si", 0.75, 0.5, 0.1612], ["Si", 0.125, 0.125, 0.1209], ["Si", 0.375, 0.375, 0.1209], ["Si", 0.125, 0.625, 0.1209], ["Si", 0.375, 0.875, 0.1209], ["Si", 0.625, 0.125, 0.1209], ["Si", 0.875, 0.375, 0.1209], ["Si", 0.625, 0.625, 0.1209], ["Si", 0.875, 0.875, 0.1209], ["Si", 0.0018, 0.998, 0.0792], ["Si", 0.2484, 0.252, 0.0796], ["Si", 0.0034, 0.4964, 0.0798], ["Si", 0.254, 0.7442, 0.0797], ["Si", 0.5047, 0.9974, 0.0805], ["Si", 0.7548, 0.246, 0.0818], ["Si", 0.4964, 0.5048, 0.0794], ["Si", 0.7453, 0.7565, 0.0802], ["Si", 0.1214, 0.3669, 0.036], ["Si", 0.3802, 0.1296, 0.0419], ["Si", 0.1306, 0.8694, 0.0399], ["Si", 0.3701, 0.6205, 0.0338], ["Si", 0.6277, 0.3747, 0.0443], ["Si", 0.8765, 0.1241, 0.0386], ["Si", 0.6101, 0.8633, 0.0377], ["Si", 0.8744, 0.6275, 0.0426], ["Si", 0.9717, 0.2692, 0.9945], ["Si", 0.2672, 0.994, 0.0029], ["Si", 0.0216, 0.7226, 0.0013], ["Si", 0.2216, 0.504, 0.9924], ["Si", 0.5281, 0.2374, 0.0023], ["Si", 0.725, 0.0155, 0.0038], ["Si", 0.4234, 0.7644, 0.9826], ["Si", 0.7658, 0.4819, 0.005], ["O", 0.7779, 0.9779, 0.9601], ["Sr", 0.9124, 0.6271, 0.8068], ["Sr", 0.672, 0.0887, 0.5626], ["O", 0.4101, 0.6147, 0.6307], ["Si", 0.1974, 0.1541, 0.7881], ["O", 0.4915, 0.7652, 0.6898], ["O", 0.4039, 0.3169, 0.5945], ["Sr", 0.1735, 0.9279, 0.6392], ["O", 0.3901, 0.395, 0.5215], ["O", 0.0319, 0.5425, 0.4426], ["O", 0.2969, 0.0259, 0.6929], ["O", 0.8437, 0.0294, 0.8729], ["O", 0.0492, 0.4362, 0.5871], ["Si", 0.3971, 0.6665, 0.8278], ["Si", 0.471, 0.3063, 0.5508], ["Sr", 0.6197, 0.4209, 0.8292], ["Sr", 0.0477, 0.185, 0.4787], ["O", 0.9071, 0.4783, 0.6856], ["Sr", 0.6696, 0.1375, 0.9157], ["Sr", 0.3159, 0.204, 0.9303], ["O", 0.0561, 0.1081, 0.7925], ["Sr", 0.0038, 0.0036, 0.935], ["O", 0.4657, 0.4583, 0.4415], ["O", 0.8687, 0.3821, 0.9882], ["O", 0.2558, 0.2695, 0.4463], ["O", 0.8648, 0.1379, 0.7179], ["O", 0.1613, 0.9013, 0.8942], ["Sr", 0.2966, 0.8564, 0.7409], ["O", 0.0147, 0.8706, 0.5454], ["O", 0.6544, 0.8874, 0.5286], ["Si", 0.3825, 0.6658, 0.6753], ["Si", 0.7943, 0.9347, 0.8393], ["Si", 0.0167, 0.4828, 0.5419], ["O", 0.3195, 0.7063, 0.9514], ["O", 0.6212, 0.6257, 0.4192], ["O", 0.1196, 0.1204, 0.4102], ["O", 0.3852, 0.866, 0.4171], ["O", 0.3923, 0.5509, 0.7073], ["O", 0.3637, 0.9614, 0.6038], ["Sr", 0.0305, 0.7425, 0.4764], ["Sr", 0.1301, 0.8869, 0.8268], ["Sr", 0.5077, 0.4049, 0.6515], ["O", 0.5522, 0.2685, 0.7844], ["O", 0.8832, 0.5572, 0.5426], ["O", 0.5046, 0.6825, 0.8636], ["Sr", 0.8247, 0.4605, 0.6129], ["Sr", 0.5668, 0.6467, 0.7485], ["Si", 0.0103, 0.0188, 0.5526], ["Sr", 0.5057, 0.0757, 0.8181], ["O", 0.9972, 0.2327, 0.9487], ["O", 0.2004, 0.0639, 0.9669], ["O", 0.4652, 0.0891, 0.8877], ["Sr", 0.311, 0.566, 0.5652], ["O", 0.6776, 0.8502, 0.8572], ["O", 0.4024, 0.7456, 0.5361], ["O", 0.6816, 0.639, 0.8117], ["Sr", 0.8657, 0.4433, 0.9121], ["Sr", 0.5285, 0.7726, 0.4803], ["O", 0.4239, 0.766, 0.7933], ["O", 0.7343, 0.6269, 0.8868], ["Sr", 0.6751, 0.2444, 0.723], ["O", 0.2331, 0.714, 0.4469], ["O", 0.1656, 0.2152, 0.6655], ["O", 0.8136, 0.6535, 0.7321], ["O", 0.9747, 0.78, 0.9593], ["Sr", 0.751, 0.7562, 0.9497], ["O", 0.2672, 0.6819, 0.8504], ["Sr", 0.1324, 0.6921, 0.9142], ["Sr", 0.5233, 0.7883, 0.5941], ["Sr", 0.3349, 0.9707, 0.5358], ["Sr", 0.8669, 0.2004, 0.8235], ["O", 0.978, 0.9693, 0.4459], ["O", 0.739, 0.0192, 0.803], ["O", 0.7084, 0.5346, 0.9641], ["O", 0.5385, 0.755, 0.9519], ["O", 0.2628, 0.4488, 0.9486], ["O", 0.7243, 0.6503, 0.6136], ["Sr", 0.9238, 0.9465, 0.7502], ["Sr", 0.7626, 0.9913, 0.4694], ["O", 0.668, 0.4691, 0.711], ["Sr", 0.4779, 0.2409, 0.4625], ["O", 0.9384, 0.8696, 0.6783], ["O", 0.4029, 0.2447, 0.6936], ["O", 0.137, 0.0849, 0.5349], ["O", 0.7464, 0.3069, 0.8714], ["Sr", 0.7308, 0.7737, 0.6684], ["O", 0.3798, 0.9113, 0.9827], ["O", 0.6267, 0.1275, 0.9901], ["O", 0.8873, 0.077, 0.5306], ["O", 0.6764, 0.9455, 0.6234], ["O", 0.1264, 0.569, 0.5245], ["O", 0.7198, 0.2272, 0.4496], ["O", 0.4949, 0.2966, 0.959], ["O", 0.4657, 0.1625, 0.5338], ["Sr", 0.249, 0.491, 0.4658], ["O", 0.0917, 0.7864, 0.7599], ["O", 0.667, 0.2266, 0.6494], ["O", 0.4113, 0.5243, 0.8118], ["O", 0.6208, 0.3375, 0.5495], ["O", 0.2485, 0.7362, 0.6775], ["O", 0.5386, 0.0142, 0.4474], ["O", 0.2898, 0.0379, 0.7931], ["Si", 0.272, 0.1718, 0.696], ["Sr", 0.8498, 0.0671, 0.6498], ["Sr", 0.3767, 0.3735, 0.7574], ["Sr", 0.4901, 0.5296, 0.9448], ["Si", 0.655, 0.7, 0.8547], ["Sr", 0.3839, 0.8796, 0.9043], ["O", 0.8568, 0.4228, 0.7607], ["Sr", 0.8186, 0.7707, 0.562], ["Sr", 0.2104, 0.4564, 0.8548], ["O", 0.1062, 0.6038, 0.9849], ["O", 0.9012, 0.8455, 0.8223], ["Sr", 0.0076, 0.2922, 0.7171], ["O", 0.8788, 0.3719, 0.42], ["O", 0.9896, 0.3616, 0.5145], ["O", 0.78, 0.7736, 0.4486], ["Si", 0.81, 0.5056, 0.7222], ["Sr", 0.0371, 0.6859, 0.7001], ["O", 0.2316, 0.2772, 0.8129], ["Sr", 0.4978, 0.0608, 0.6498], ["Sr", 0.7769, 0.4084, 0.4966], ["O", 0.0161, 0.0569, 0.5999], ["O", 0.0167, 0.528, 0.8641], ["Sr", 0.1724, 0.2449, 0.5923], ["O", 0.2137, 0.2092, 0.7409]]}, "definitions": "The barrier for holes is the channel's valence edge less the insulator's, and that for electrons is the insulator's conduction edge less the channel's. By our own rule, the glass's valence edge passes over one filled level for every 20 anions, which in oxides usually puts it 0.2 to 0.7 eV under the highest, and with nitrogen can put it further. Its conduction edge passes over up to as many empty levels that are spread over fewer than ten atoms.", "run_times": ["r²SCAN and HSE06 on the channel's crystal in our DFT code (8 atoms): 26 s on 16 vCPUs (Intel Xeon).", "melt, quench and vibrations of the glass with PET-MAD, 6 runs (99 atoms): 1,245 to 2,985 s each on 4 vCPUs (AMD EPYC).", "r²SCAN relaxation of the glass in our DFT code, 6 runs (99 atoms): 154 to 745 s each on 16 vCPUs (AMD EPYC, Intel Xeon).", "levels of the glass in our DFT code, once with HSE06 and twice with dielectric-dependent PBE0, 6 runs (99 atoms): 181 to 401 s each on 16 vCPUs (AMD EPYC, Intel Xeon).", "melt and quench of the insulator on the channel with PET-MAD, 10 runs (214 atoms): 518 to 1,277 s each on 16 vCPUs (AMD EPYC, Intel Xeon).", "r²SCAN relaxation of the stack in our DFT code, 10 runs (214 atoms): 143 to 345 s each on 16 vCPUs (AMD EPYC, Intel Xeon)."]}